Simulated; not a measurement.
{"formula": "K2CdSb2", "space_group": "C2/m", "property": "Mössbauer parameters", "of": {"nucleus": "121Sb"}, "method": {"name": "r²SCAN+rVV10", "program": "dft", "known_error": "In our tests its isomer shifts missed 16 measured ones by 0.5 mm/s on average, and its quadrupole couplings missed 83 measured ones of various elements, three of them Sb's, by 10% in the median."}, "notes": ["The parameters are for atoms at rest. Velocities are for the γ ray of 37.13 keV. The coupling is eQVzz, for the ground level's tabulated quadrupole moment Q of −543 mb (Stone, IAEA, INDC(NDS)-0833, 2021). A site's number counts its element's sites in the structure's order.", "The isomer shift is against InSb, from the density at the nucleus by a straight line that is fitted to the measured shifts of 16 sites. In our tests that line put InSb itself at +0.47 mm/s, and not at zero. How well it ranks similar crystals hasn't been tested.", "Spin–orbit coupling is left out, which can move the gradients at and beside Sb. In our tests it moved some heavy elements' by next to nothing, and Bi's in Bi₂Se₃ by over half.", "Where the asymmetry is near 1, the signs and Vzz's axis say little."], "caution": "Some of these results are doubtful; see the notes after them.", "values": {"sites": {"Sb1": {"isomer_shift_mm_per_s": -0.36, "quadrupole_coupling_mm_per_s": -13.83, "Vzz_1e21_V_per_m2": 31.5, "asymmetry": 0.46, "Vzz_axis": "towards a neighbouring Sb"}, "Sb2": {"isomer_shift_mm_per_s": 0.22, "quadrupole_coupling_mm_per_s": 16.65, "Vzz_1e21_V_per_m2": 38.0, "asymmetry": 1.0}}, "mean_isomer_shift_mm_per_s": -0.07}, "structure": {"cell": {"a": 12.094, "b": 5.228, "c": 12.021, "beta": 120.07}, "sites": [["K", "4i", 0.0113, 0, 0.1869], ["K", "4i", 0.1835, 0, 0.602], ["Cd", "4i", 0.2878, 0, 0.1475], ["Sb", "4i", 0.3614, 0, 0.9473], ["Sb", "4i", 0.484, 0, 0.6111]], "relaxed_in": "r²SCAN+rVV10", "starting_structure": "a calculated one from the Alexandria database"}, "ground_state": {"method": "r²SCAN+rVV10", "program": "dft", "energy_above_hull_meV_per_atom": 45, "magnetic_order": "none"}, "notes_on_the_results": {"notes": ["At Sb2 the asymmetry is so near 1 that the quadrupole coupling and Vzz have no sign.", "By Löwdin's projections, Sb1's valence shell holds 1.79 s and 4.18 p electrons, of which the p orbital along the axis of Vzz holds 1.06 electrons, and the two across it 1.56 each on average; Sb2's valence shell holds 1.74 s and 4.25 p electrons, of which the p orbital along the axis of Vzz holds 1.72 electrons, and the two across it 1.26 each on average. These counts move charge from anions to cations, so they compare only between sites with like neighbours, and to about 0.03 electron. In our tests such counts followed large changes of a gradient, but not always those of about 10%. In a few test crystals an s electron was worth about −19 mm/s of shift, and a p electron +1.", "The remaining notes are on the crystal's structure and ground state.", "The ground state's bands, in r²SCAN+rVV10, touch or overlap only slightly, and that functional can close a real gap."]}, "run_times": {"this_property": ["r²SCAN+rVV10 single point with electric field gradients, 2 runs (10 atoms): 22 s (1,280 k-points) and 25 s (675 k-points) on 16 vCPUs.", "r²SCAN+rVV10 single point (10 atoms, 300 k-points): 24 s on 16 vCPUs (Intel Xeon).", "Together these used 19 vCPU-minutes."]}}